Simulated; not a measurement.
{"formula": "MgGaAs", "space_group": "C2", "property": "electric field gradients and quadrupole couplings", "method": {"name": "r²SCAN", "program": "our DFT code", "known_error": "In our tests on 74 crystals, 83 quadrupole couplings of various elements lay typically 10% from the measured ones, and within 25% four times in five, though small ones can be far off."}, "notes": ["The gradients are for atoms at rest. Vzz is the tensor's principal value of largest size. A coupling is the size of eQVzz/h, for the isotope's tabulated quadrupole moment Q (Stone, IAEA, INDC(NDS)-0833, 2021)."], "caution": "Some of these results are doubtful; see the notes after them.", "structure": {"cell": {"a": 7.859, "b": 4.545, "c": 7.936, "beta": 108.54}, "sites": [["Mg", "4c", 0.2322, 0, 0.1499], ["Ga", "4c", 0.1925, 0.0612, 0.5131], ["As", "4c", 0.0868, 0.998, 0.785]], "relaxed_in": "r²SCAN", "starting_structure": "a calculated one from the Alexandria database"}, "values": {"sites": {"Mg": {"Vzz_1e21_V_per_m2": 1.24, "asymmetry": 0.81, "isotope": "25Mg", "quadrupole_coupling_size_MHz": 5.96, "highest_NQR_line_MHz": 1.63}, "Ga": {"Vzz_1e21_V_per_m2": -12.2, "asymmetry": 0.61, "isotope": "69Ga", "quadrupole_coupling_size_MHz": 50.4, "highest_NQR_line_MHz": 26.7}, "As": {"Vzz_1e21_V_per_m2": 11.5, "asymmetry": 0.83, "Vzz_axis": "at 30° to its shortest bond (to Ga)", "isotope": "75As", "quadrupole_coupling_size_MHz": 86.2, "highest_NQR_line_MHz": 47.8}}}, "ground_state": {"method": "r²SCAN", "program": "our DFT code", "energy_above_hull_meV_per_atom": 117, "magnetic_order": "none"}, "repeats": [{"of": "a calculation of field gradients", "report": ["Electric field gradients at As, by VASP in r²SCAN, for the crystal at rest. Vzz is the tensor's principal value of largest size, in 10²¹ V/m², and η its asymmetry. C_Q is the size of eQVzz/h, for ⁷⁵As, which has spin 3/2 and Q = +311 mb. Every atom is held where it was in our DFT code's calculation of the field gradients.", "As: Vzz = +11.1 at 30° to its shortest bond (to Ga) and η = 0.83, so ⁷⁵As has C_Q = 83.1 MHz and its NQR line at 46.1 MHz.", "Vzz at other sites: Mg +1.41 (with η = 0.80, so of unsure sign), Ga −11.4.", "In our tests in r²SCAN, gradients of over 10²¹ V/m² differed between the two codes by 2.5% in the median, and by 14% or more at one site in ten.", "The number of sites follows from the structure, which the repeat holds, so it isn't checked."]}], "notes_on_the_results": {"notes": ["By Löwdin's projections, As's p orbital along the axis of Vzz holds 1.33 electrons, and the two across it 1.56 each on average. These counts move charge from anions to cations, so they compare only between sites with like neighbours, and to about 0.03 electron. In our tests such counts followed large changes of a gradient, but not always those of about 10%.", "Where the asymmetry is near 1, Vzz's sign and axis say little.", "The remaining notes are on the crystal's structure and ground state.", "In r²SCAN, a gap as narrow as this crystal's is often half the real one, or less."]}, "run_times": {"this_property": ["Our DFT code, r²SCAN single point with electric field gradients (6 atoms, 256 k-points): 21 s on 4 vCPUs (Intel Xeon).", "Our DFT code, r²SCAN single point (6 atoms, 256 k-points): 32 s on 4 vCPUs (Intel Xeon).", "Together these used 3.5 vCPU-minutes."]}}